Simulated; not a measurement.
{"formula": "GeTe", "space_group": "R3m", "property": "a dopant's or impurity's charge states, levels and formation energy", "of": {"defect": "I on Te's site"}, "series": ["Guests on Te's site in GeTe (R3m)", "I on Te's site in different crystals"], "results": {"r²SCAN+rVV10": {"method": {"name": "r²SCAN+rVV10 supercell at one k-point, searched from several starting structures in PBEsol, corrected for its size, and set against HSE06's band edges, with the energies of the states that are stable or nearly so from a larger supercell of 100 atoms at four k-points", "program": "VASP 6.6.1 for the supercells and the alignment of the band edges, and our DFT code for the host's permittivities, gap in HSE06 and competing phases, with our own scripts for the search, the relaxations and the size correction", "known_error": "As it's run here, 16 levels of single donors were 0.12 eV from measured ones on average, or 39% of their mean depth. It gave no value for 4 more, which may be the harder ones. For impurities of all sorts it missed our pass mark in Ge, since it lacked over a fifth of the levels and it often mistook the change from one guest to another: 29 levels were 24% of the gap off on average, and mostly too high. The tests of the method as it's run here weren't blind: the calculation, and our rules for which values count, were refined after results on those cases had been seen, though nothing was fitted to them. With earlier builds and no larger supercell, a blind test missed our pass mark on 20 donors, whose depths were 0.15 eV from measured ones on average (75% of the mean depth). Formation energies were checked only for 8 interstitial 3d metals in Si, and were 0.43 eV (16%) from measured ones on average, and mostly too low.", "formation_energies": "They are VASP's, all shifted by under 0.01 eV, which is our DFT code's difference from it on single points at a charge of +1, each with its own elements. That is because VASP's PAW files here are lighter."}, "values": {"host_band_gap_in_HSE06_eV": 0.72, "stable_charges": [1, 0], "further_charges_may_be_stable": true, "transition_levels": [{"charges": "+1/0", "rests_on": "a hydrogen-like model with r²SCAN's band mass", "above_valence_band_eV": 0.72, "below_conduction_band_eV": 0.0, "kind": "shallow donor"}], "formation_energy_with_fermi_level_at_valence_band_top_eV": {"+1": 1.18, "0": 1.89}, "formation_energy_with_fermi_level_in_mid_gap_eV": 1.54, "growth_for_these_energies": {"favours_the_defect": "most", "chemical_potentials_from_elements_at_0_K_eV": {"I": -1.06, "Te": -0.08}, "in_equilibrium_with": ["elemental Ge", "I₂ gas at 1000 K and 1 bar"]}}, "bader_charges": {"method": "Bader's partition of r²SCAN+rVV10's density in our DFT code, on VASP's structures and spins, in units of e. They are usually much smaller than formal charges.", "by_the_cell's_charge": {"+1": {"guest": -0.35, "atom_that_it_replaces": -0.39, "nearest_neighbours": [{"element": "Ge", "count": 6, "mean_charge": 0.44, "in_the_perfect_crystal": 0.39}]}}}, "second_code": {"method": "Our DFT code repeated the stable states in r²SCAN+rVV10 as single points on VASP's structures and spins, with its own PAW files and its own energies of the elements. It then searched each for a lower electronic state, with the spin free and the atoms held. The structures, the band edges, any change in a larger supercell and any hydrogen-like estimate are taken from the first calculation, so those aren't checked.", "formation_energy_from_the_elements_in_mid_gap": {"VASP_eV": 0.56, "dft_eV": 0.56, "difference_as_percent": -0.4}, "search_by_charge": {"+1": "It found no state more than 0.05 eV lower."}}}, "HSE06": {"method": {"name": "HSE06 supercell at one k-point, with the atoms relaxed from where r²SCAN+rVV10 left them after a search in PBEsol, and corrected for its size, with r²SCAN+rVV10's changes of energy in a larger supercell of 100 atoms at four k-points", "program": "Our DFT code, after the semilocal runs in VASP 6.6.1, with our own scripts for the search, the relaxations and the size correction", "known_error": "As it's run here, 19 levels of single donors were 0.10 eV from measured ones on average, or 32% of their mean depth. It gave no value for 1 more, which may be the harder ones. For impurities of all sorts it missed our pass mark in Ge, since it lacked over a fifth of the levels and it often mistook the change from one guest to another: 30 levels were 24% of the gap off on average, and mostly too high. The tests of the method as it's run here weren't blind: the calculation, and our rules for which values count, were refined after results on those cases had been seen, though nothing was fitted to them. With an earlier build of VASP, no larger supercell and the atoms held, a blind test missed our pass mark on 20 donors, whose depths were 0.13 eV from measured ones on average (59% of the mean depth)."}, "values": {"host_band_gap_eV": 0.72, "stable_charges": [1, 0], "further_charges_may_be_stable": true, "transition_levels": [{"charges": "+1/0", "rests_on": "a hydrogen-like model with r²SCAN's band mass", "above_valence_band_eV": 0.72, "below_conduction_band_eV": 0.0, "kind": "shallow donor"}]}}, "DD-RSH-CAM": {"method": {"name": "DD-RSH-CAM supercell at one k-point, with the atoms relaxed from where r²SCAN+rVV10 left them after a search in PBEsol, and corrected for its size, with r²SCAN+rVV10's changes of energy in a larger supercell of 100 atoms at four k-points", "program": "Our DFT code, after the semilocal runs in VASP 6.6.1, with our own scripts for the search, the relaxations and the size correction", "known_error": "As it's run here, 20 levels of single donors were 0.15 eV from measured ones on average, or 50% of their mean depth, and mostly too deep. For impurities of all sorts it missed our pass mark in Ge, since it lacked over a fifth of the levels and it often mistook the change from one guest to another: 30 levels were 23% of the gap off on average, and mostly too high. The tests of the method as it's run here weren't blind: the calculation, and our rules for which values count, were refined after results on those cases had been seen, though nothing was fitted to them. With an earlier build of VASP, no larger supercell and the atoms held, a blind test missed our pass mark on 17 donors, whose depths were 0.19 eV from measured ones on average (79% of the mean depth)."}, "values": {"host_band_gap_eV": 0.54, "stable_charges": [1, 0], "further_charges_may_be_stable": true, "transition_levels": [{"charges": "+1/0", "rests_on": "a hydrogen-like model with r²SCAN's band mass", "above_valence_band_eV": 0.54, "below_conduction_band_eV": 0.0, "kind": "shallow donor"}]}}}, "agreement": "The functionals r²SCAN+rVV10, HSE06 and DD-RSH-CAM agree that this defect can turn positive (a donor level), and that it is stable at a charge of +1 and 0. A level counts here however deep it is, and needn't dope the crystal. Further charges may be stable in each. The one level that can be compared is (+1/0): r²SCAN+rVV10, HSE06 and DD-RSH-CAM make it shallow by the same hydrogen-like model, and differ by under 1% of the gap. These results aren't independent: the hybrids start from r²SCAN+rVV10's structures and spins, or from each other's, and try no other charge, and r²SCAN+rVV10 takes HSE06's band edges.", "formation_energy_from_the_elements_in_mid_gap": {"about": "The guest comes from its element at 0 K, and any atom that it replaces returns to its own, so no compound limits their chemical potentials. The Fermi level is in the middle of HSE06's gap, and each method has its own lowest charge there. The elements have r²SCAN's structures and magnetic orders in each method, but for weak moments and moves worth under 0.05 eV, and any change that r²SCAN found in a larger supercell is added in each. Unless it's noted otherwise, the r²SCAN and rev-vdW-DF2 values are VASP's, shifted by our DFT code's difference from it on single points in r²SCAN. The HSE06 value comes from the same code and supercells as its levels, with no dispersion forces. The rev-vdW-DF2 value comes from single points in VASP on r²SCAN's structures and spins, at each charge within 0.5 eV of the lowest in r²SCAN. HSE06's and rev-vdW-DF2's formation energies haven't been checked against measurements.", "r²SCAN+rVV10": {"program": "VASP, shifted towards our DFT code", "charge": 1, "energy_eV": 0.56}, "HSE06": {"program": "our DFT code", "charge": 1, "energy_eV": 0.59, "by_charge_with_fermi_level_at_valence_band_top_eV": {"+1": 0.23}}, "rev-vdW-DF2": {"program": "VASP, shifted towards our DFT code", "charge": 1, "energy_eV": 0.46}, "agreement": {"on_the_sign": "they agree", "spread_eV": 0.13, "spread_as_percent_of_the_mean_size": 24}}, "explaining_quantities": {"about": "These are for the first supercell, and the charges that came out stable, except those whose energy is only an estimate. Each functional relaxes from the last one's structure, and stops once it's predicted to gain under 8 meV more (16 in r²SCAN, after its first step), so distances may be a few hundredths of an Å off its own minimum, or still the last one's. One k-point can split bonds that should be equal, by as much as 6% for a soft centre in a narrow gap, and so a splitting of that size doesn't show a real distortion. A guest's move off its site may be false too. Orbitals are Kohn–Sham ones at the supercell's one k-point, which misses the band edges, and count from that functional's own valence-band top with no correction for the cell's charge, so they aren't transition levels. The nearest atoms needn't all be bonded.", "host_band_edges_on_r²SCAN+rVV10's_structure_with_the_mean_potentials_aligned": {"r²SCAN+rVV10": {"valence_band_top_eV": 0.0, "conduction_band_bottom_eV": 0.52}, "HSE06": {"valence_band_top_eV": -0.11, "conduction_band_bottom_eV": 0.61}}, "host_static_permittivity_in_r²SCAN_principal_values": [39.2, 105.8, 105.8], "r²SCAN+rVV10": {"moments_and_shares": "within VASP's atomic spheres", "nearest_atoms_of_the_replaced_atom_Å": {"Ge": [2.8, 2.86, 2.86, 3.17, 3.18, 3.23]}, "by_charge": {"+1": {"no_atom_moved_in_this_functional": true, "nearest_atoms_Å": {"Ge": [3.03, 3.04, 3.04, 3.29, 3.3, 3.33]}, "guest_off_its_site_Å": 0.07, "largest_move_of_a_host_atom_Å": 0.29, "the_cell's_moment_μB": 0, "highest_filled_orbital": {"eV": -0.44, "percent_on_the_guest": 1}, "lowest_empty_orbital": {"eV": 0.79, "percent_on_the_guest": 3}}}}, "HSE06": {"moments_and_shares": "Hirshfeld's and Voronoi's, in our DFT code", "nearest_atoms_of_the_replaced_atom_Å": {"Ge": [2.8, 2.86, 2.86, 3.18, 3.18, 3.23]}, "by_charge": {"+1": {"nearest_atoms_Å": {"Ge": [3.03, 3.03, 3.06, 3.31, 3.31, 3.33]}, "guest_off_its_site_Å": 0.09, "largest_move_of_a_host_atom_Å": 0.31, "the_cell's_moment_μB": 0, "highest_filled_orbital": {"eV": -0.51, "percent_on_the_guest": 1}, "lowest_empty_orbital": {"eV": 1.05, "percent_on_the_guest": 2}}}}, "DD-RSH-CAM": {"moments_and_shares": "Hirshfeld's and Voronoi's, in our DFT code", "nearest_atoms_of_the_replaced_atom_Å": {"Ge": [2.81, 2.87, 2.87, 3.17, 3.17, 3.22]}, "by_charge": {"+1": {"no_atom_moved_in_this_functional": true, "nearest_atoms_Å": {"Ge": [3.04, 3.04, 3.05, 3.28, 3.28, 3.32]}, "guest_off_its_site_Å": 0.07, "largest_move_of_a_host_atom_Å": 0.29, "the_cell's_moment_μB": 0, "highest_filled_orbital": {"eV": -0.49, "percent_on_the_guest": 1}, "lowest_empty_orbital": {"eV": 0.82, "percent_on_the_guest": 3}}}}}, "structure": {"host": {"relaxed_in": "r²SCAN+rVV10", "relaxed_by": "our DFT code", "cell": {"a": 4.171, "c": 10.808}, "sites": [["Ge", "3a", 0, 0, 0], ["Te", "3a", 0, 0, 0.4678]], "starting_structure": "a calculated one from the Materials Project"}, "defect_in_r²SCAN+rVV10": {"supercell_vectors_Å": [[0.0, 0.0, -10.808], [10.428, 6.021, -3.603], [0.0, -12.042, -3.603]], "the_16_nearest_atoms_from_the_guest_by_charge_Å": {"+1": [["Ge", -0.05, -2.6, -1.57], ["Ge", -2.27, 1.26, -1.57], ["Ge", 2.23, 1.29, -1.61], ["Ge", 2.07, -1.27, 2.22], ["Ge", -0.06, 2.43, 2.22], ["Ge", -2.17, -1.25, 2.19], ["Te", 2.09, 3.6, 0.04], ["Te", 4.17, 0.0, 0.04], ["Te", 2.06, -3.63, 0.05], ["Te", -2.11, 3.6, 0.05], ["Te", -4.19, 0.01, 0.04], ["Te", -2.09, -3.63, 0.04], ["Te", 2.07, -1.22, -3.54], ["Te", -0.02, 2.4, -3.54], ["Te", -2.12, -1.23, -3.53], ["Te", 2.07, 1.19, 3.7]]}}}, "notes": {"on all the methods": ["Charges from +1 to −1 were calculated, in a supercell of 50 atoms whose images lie 10.8 Å apart. There, at one mean-value k-point, away from Γ, VASP relaxed 33 defect structures with PBEsol, and then, with r²SCAN+rVV10, the best at each charge that the defect held. A relaxation stops, often at its first step in the second functional, once it is predicted to gain under 4 meV more in the first or 8 meV in the second (16 after its first step), and that gain is counted. One that runs out of steps may have up to 50 meV left. The size correction (after Kumagai and Oba) uses a static permittivity of 39 to 106 by axis. Of the structures in PBEsol, 20 began from random distortions, at charges of +1, 0 and −1, and three of these came to no usable end. Where PBEsol left other forms near the best there, the lowest few were relaxed in r²SCAN+rVV10 too. That stage found no clearly lower state that is counted.", "At a charge of −1 the extra electrons spread widely from each of the search's usual starting structures that settled in PBEsol, whose conduction band lies too low. So four distorted starting structures were relaxed again at a k-point where that band lies 0.08 eV higher. None gave a settled structure with those electrons localised in the gap. A DX centre isn't ruled out.", "Only the nearest neighbours are listed, so longer bonds may be left out.", "Every value leaves out spin–orbit coupling, which in r²SCAN+rVV10 narrows the host's gap by 0.10 eV (20%).", "The host was relaxed with its symmetry kept. On a coarser k-mesh that both codes took, VASP's gap with the supercell's PAW files differs from our DFT code's in HSE06 by −0.020 eV (−2.7%), and in DD-RSH-CAM by +0.030 eV (+5.5%).", "DD-RSH-CAM's share of exact exchange comes from the electronic permittivity in r²SCAN, and wasn't made self-consistent. Fitted to the screening in the random-phase approximation on r²SCAN's bands, its inverse range is 1.21 Å⁻¹.", "The search can still miss a lower structure. In 91 settled defects of a random sample, twelve further random starting structures at each charge that they held lowered the least energy at some Fermi level by over 0.1 eV in 11, in r²SCAN's first supercell. The median of those falls was 0.4 eV (17% of the gap), and the largest 1.9 eV. Counting unstable charges too, 27 of 424 states fell by over 0.1 eV. This record's values include no such further random structures.", "To scale any error here, 0.1 eV is 14% of this crystal's gap in HSE06. The tests and other runs of ours that the methods' notes cite mostly used earlier builds of the programs."], "on r²SCAN+rVV10": ["Aligned by the mean electrostatic potential, HSE06's valence-band top lies 0.11 eV below r²SCAN+rVV10's, and its conduction-band bottom 0.09 eV above r²SCAN+rVV10's, whose gap is 0.52 eV with the supercell's settings. Unless it is said below, a deep level stays put while those edges move, so its depth changes by that edge's shift.", "With r²SCAN+rVV10, VASP also relaxed the states that are stable or nearly so in a larger supercell, of 100 atoms whose images lie 14.0 Å apart, and corrected them likewise. That changed their energies by −0.02 eV at +1 and +0.06 eV at 0. In that cell they and the perfect crystal were last relaxed with four k-points in place of one, which by itself changed their energies by up to 0.01 eV, except that a state with a trapped or a widely spread carrier kept one, and takes that change from a state without it. One k-point had distorted the perfect crystal there, by 0.06 Å (root mean square), which the four undid. The first supercell keeps such a distortion, of 0.04 Å in r²SCAN+rVV10, so its structures are less sure. The results include those changes, while the structures are the first cell's. Any other charge takes the change of the nearest one that was repeated. Counting from the valence-band top, the first cell alone gave (+1/0) shallow, under 0.01 eV from the conduction-band bottom by a hydrogen-like model.", "The level (+1/0) is shallow: no deeper state of its electron was found by a search that began in PBEsol, and a hydrogen-like model with a calculated band mass of 0.19 free-electron masses binds it by under 0.01 eV.", "At a charge of +1, it has 6 Ge at 3.03 to 3.33 Å, where Te had 6 Ge at 2.81 to 3.23 Å.", "With the Fermi level at the valence-band top, the formation energy is 2.99 eV at a charge of −1. By these runs that charge is never stable, and in a larger cell the defect may not keep it.", "I₂ is taken as no richer than at 1000 K and 1 bar, and all else is at 0 K.", "The chemical potentials rest on energies at 0 K in r²SCAN+rVV10, by our DFT code, of the elements, the host and any competing phases, each relaxed within its symmetry and searched for lower magnetic states in small cells. Those phases were picked from lists of known and predicted crystals by earlier calculations and learned potentials' estimates, so one may have been missed. Unmeasured cells that seem to be only the host with a little of the guest weren't counted."], "on HSE06": ["Our DFT code then relaxed the perfect cell and three of the defect's structures in HSE06, on the same lattice but without dispersion forces. The perfect cell's atoms moved by up to 0.01 Å, which gained 0.01 eV, and the defect's structures were given the same moves beforehand. The valence-band top and the gap of 0.72 eV are HSE06's by our DFT code for the crystal's own cell, whose atoms were relaxed likewise, but on a k-mesh and with its symmetry kept. That hardly changed the gap.", "At each structure's end our DFT code searched for a lower electronic state, with the net spin free. The atoms were held in that search, so it can miss a state that is lower only once they have moved. For the states that count it found none more than 0.03 eV lower.", "With r²SCAN+rVV10, VASP also relaxed the states that are stable or nearly so in a larger supercell, of 100 atoms whose images lie 14.0 Å apart, and corrected them likewise. That changed their energies by −0.02 eV at +1 and +0.06 eV at 0. In that cell they and the perfect crystal were last relaxed with four k-points in place of one, which by itself changed their energies by up to 0.01 eV, except that a state with a trapped or a widely spread carrier kept one, and takes that change from a state without it. One k-point had distorted the perfect crystal there, by 0.06 Å (root mean square), which the four undid. The first supercell keeps such a distortion, of 0.04 Å in r²SCAN+rVV10, so its structures are less sure. HSE06 wasn't run in that cell, and its energies at those charges are given the same changes. Any other charge takes the change of the nearest one that was repeated.", "As the Fermi level rises through the gap, the defect's charge goes from +1 to 0. (+1/0) is shallow: no deeper state of its electron was found, and a hydrogen-like model with a calculated band mass of 0.19 free-electron masses binds it by under 0.01 eV. No negative state was found to be stable in the gap (though the crossing (+1/−1) lies only 0.17 eV inside the conduction band).", "Counting from the valence-band top, the study from r²SCAN+rVV10's energies, in the same gap, has (+1/0) shallow, under 0.01 eV from the conduction-band bottom by a hydrogen-like model.", "At a charge of +1, it has 6 Ge at 3.03 to 3.33 Å, where Te had 6 Ge at 2.81 to 3.24 Å.", "The defect's own relaxation in HSE06 gained 0.01 eV at +1, 0.02 eV at 0 and 0.01 eV at −1.", "A shallow level's depth isn't the hybrid's own, since the model takes the mass and permittivity that the study in r²SCAN used."], "on DD-RSH-CAM": ["Our DFT code then relaxed the perfect cell and three of the defect's structures in DD-RSH-CAM, on the same lattice but without dispersion forces. The perfect cell's atoms moved by up to 0.01 Å, which gained 0.01 eV, and the defect's structures were given the same moves beforehand. The valence-band top and the gap of 0.54 eV are DD-RSH-CAM's by our DFT code for the crystal's own cell, whose atoms were relaxed likewise, but on a k-mesh and with its symmetry kept. That narrowed the gap by 0.01 eV. DD-RSH-CAM's share of exact exchange falls from 100% at short range to 3% at long range, which is the inverse of the crystal's electronic permittivity, and is half way between at 0.4 Å.", "At each structure's end our DFT code searched for a lower electronic state, with the net spin free. The atoms were held in that search, so it can miss a state that is lower only once they have moved. For the states that count it found none more than 0.03 eV lower.", "With r²SCAN+rVV10, VASP also relaxed the states that are stable or nearly so in a larger supercell, of 100 atoms whose images lie 14.0 Å apart, and corrected them likewise. That changed their energies by −0.02 eV at +1 and +0.06 eV at 0. In that cell they and the perfect crystal were last relaxed with four k-points in place of one, which by itself changed their energies by up to 0.01 eV, except that a state with a trapped or a widely spread carrier kept one, and takes that change from a state without it. One k-point had distorted the perfect crystal there, by 0.06 Å (root mean square), which the four undid. The first supercell keeps such a distortion, of 0.04 Å in r²SCAN+rVV10, so its structures are less sure. DD-RSH-CAM wasn't run in that cell, and its energies at those charges are given the same changes. Any other charge takes the change of the nearest one that was repeated.", "As the Fermi level rises through the gap, the defect's charge goes from +1 to 0. (+1/0) is shallow: no deeper state of its electron was found, and a hydrogen-like model with a calculated band mass of 0.19 free-electron masses binds it by under 0.01 eV. No negative state was found to be stable in the gap (though the crossing (+1/−1) lies only 0.15 eV inside the conduction band).", "Counting from the valence-band top, the study from r²SCAN+rVV10's energies, in HSE06's gap of 0.7 eV, has (+1/0) shallow, under 0.01 eV from the conduction-band bottom by a hydrogen-like model.", "At a charge of +1, it has 6 Ge at 3.04 to 3.32 Å, where Te had 6 Ge at 2.82 to 3.22 Å.", "The defect's own relaxation in DD-RSH-CAM gained 0.00 eV at +1, 0.00 eV at 0 and 0.00 eV at −1.", "A shallow level's depth isn't the hybrid's own, since the model takes the mass and permittivity that the study in r²SCAN used."]}, "run_times": ["HSE06 single point, with a search for lower states, in our DFT code (50 atoms): 167 s on 8 vCPUs (AMD EPYC).", "HSE06 relaxation, with a search for lower states, in our DFT code (50 atoms): 144 s on 8 vCPUs (AMD EPYC).", "HSE06 band edges of the host in our DFT code (2 atoms): 6 s on 16 vCPUs (AMD EPYC).", "HSE06 relaxation of the host's own cell in our DFT code (2 atoms): 12 s on 8 vCPUs (AMD EPYC).", "HSE06 band edges of the host in our DFT code (2 atoms): 37 s on 8 vCPUs (Intel Xeon).", "HSE06 relaxation, with a search for lower states, in our DFT code, 3 runs (50 atoms): 12 to 19 s each on one H200.", "DD-RSH-CAM single point, with a search for lower states, in our DFT code (50 atoms): 220 s on 8 vCPUs (AMD EPYC).", "DD-RSH-CAM relaxation, with a search for lower states, in our DFT code (50 atoms): 124 s on 8 vCPUs (AMD EPYC).", "DD-RSH-CAM band edges of the host in our DFT code (2 atoms): 9 s on 16 vCPUs (AMD EPYC).", "DD-RSH-CAM relaxation of the host's own cell in our DFT code (2 atoms): 9 s on 8 vCPUs (AMD EPYC).", "DD-RSH-CAM band edges of the host in our DFT code (2 atoms): 42 s on 8 vCPUs (Intel Xeon).", "DD-RSH-CAM relaxation, with a search for lower states, in our DFT code, 3 runs (50 atoms): 16 to 31 s each on one H200.", "HSE06 single point of a reference in our DFT code, 2 runs (3 to 4 atoms): 17 to 22 s each on 8 vCPUs (AMD EPYC).", "r²SCAN+rVV10 single point, with a search for lower states, in our DFT code, 2 runs (50 atoms): 38 to 40 s each on 8 vCPUs (AMD EPYC).", "r²SCAN+rVV10 single point of a reference in our DFT code, 2 runs (3 to 4 atoms): 7 to 12 s each on 8 vCPUs (AMD EPYC, Intel Xeon)."]}